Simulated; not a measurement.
{"title": "A matched pair for the selective deposition of HfO₂: HfCp(NMe₂)₃, with no inhibitor, on NiSi(010) and on SiO₂", "precursor": "HfCp(NMe₂)₃ [(cyclopentadienyl)tris(dimethylamido)hafnium]", "series": ["Selective deposition: HfCp(NMe₂)₃ [(cyclopentadienyl)tris(dimethylamido)hafnium], with no inhibitor, on two surfaces. The first is each member in turn, and the second is amorphous SiO₂ with 4.1 OH per nm²", "Selective deposition: each precursor, with no inhibitor, on two surfaces. The first is bare NiSi(010), in the setting Pnma, whose b is the shortest axis, and the second is amorphous SiO₂ with 4.1 OH per nm²"], "method": "Plane-wave PAW DFT, on periodic slabs. Learned potentials quenched any glass and proposed the poses and paths, and r²SCAN+rVV10 refined the lowest, so it gives the structures, bond lengths and charges. The other functionals' energies are single points on those structures, with hybrids only where the slab has a gap. A lower pose or path may exist, and only a few sorts of first reaction were searched.", "known_errors": "Such calculations failed our test of whether they predict a measured selectivity. A kinetic rule, which we fixed beforehand, turned their energies into a call of growth on one surface, on the other, or with no selectivity. It was right for 22 of 50 published cases (44%), where always saying “no selectivity” is right for 25. Of the 25 selective cases it got 6 and had 3 backwards, and it called 9 of the other 25 selective. Where all the functionals agreed it was right for 19 of 38. On 24 further cases it got 11, as does that same guess. This tests the slabs, the energies and that rule together, and says nothing of any one energy's accuracy. The simpler comparisons of rates that are given here weren't tested themselves, and neither they nor the methods' agreement should be read as a forecast of whether or where a film grows. Each surface is one small, ideal patch, which is taken to stay as it is. A rate is that of the most reactive site that was found, however scarce, so a face with few such sites can seem as reactive as one with many. Steps, grain boundaries, dirt, later reactions, the precursor's decomposition in the gas and the growth of nuclei are left out, so a ratio of first steps' rates isn't a film's selectivity. This method's transition states missed our check against measurements: r²SCAN+rVV10 put 18 of 19, mostly of small molecules on silicon and metals, lower against the gas than experiments do, and was off by 0.38 eV on average (76% of their mean size, or 3.7 decades in a rate at 250 °C), and rev-vdW-DF2 by 0.30 eV (59%). A second check judged r²SCAN+rVV10's mean errors by pass marks that we fixed beforehand. Its measurements are mostly of small molecules, and its desorptions mostly of weakly bound ones, near 200 K. The 55 free-energy barriers to desorption from metals were 22% off, mostly too high, which passes, but is no better than guessing one value for all (rev-vdW-DF2 was 30% off, mostly too low, and misses). Without Au and Ag r²SCAN+rVV10's error is 32%, which would miss. The 31 on bare oxides and graphite were 18% off, which passes (rev-vdW-DF2 was 29% off, and misses). The 20 prefactors of desorption were 1.5 decades off, mostly too high, which only just passes, but is no better than guessing one value for all. The 16 free-energy barriers to a first reaction on metals were 26% off, mostly too low, which misses (rev-vdW-DF2 was 26% off, mostly too low, and misses). The 14 free-energy barriers to a layer's decomposition on metals were 51% off, mostly too high, which misses, and is no better than guessing one value for all (rev-vdW-DF2 was 50% off, and misses). The worst was four times too high, in a perfect layer that left its fragments no free site, and 3 more layers gave no value. The 10 chances that a precursor reacts at a collision were 4.2 decades off, too high in 8, which misses, and is no better than guessing one value for all (rev-vdW-DF2 was 4.0 decades off, too high in 8, and misses). About half of those references are our estimates from the dose that saturates a face, whereas the calculation is for its best site. The 12 chances that H₂ or CH₄ reacts at a collision with a metal were 1.6 decades off, too high in 12, which passes (rev-vdW-DF2 was 1.0 decades off, too high in 10, and passes). The 43 full layers' densities were 27% off, which misses. On metals the outcome was right for 42 of 43 molecules that react on heating, and 18 of 27 that leave whole, which misses. Another 5 of its slowest cases hadn't ended. No rate was checked for a precursor of Mo, Ru or Hf, on a native oxide, or for any precursor on a layer. The NiSi(010) slab isn't in its lowest form. The values here count from the slab as it was prepared, unless they say otherwise. We didn't test whether a state has taken a lower form. The SiO₂ slab isn't in its lowest form. The values here count from the slab as it was prepared, unless they say otherwise.", "definitions": "Energies are electronic ones, in eV, with no zero-point term. A binding energy, a top and a reaction energy count from the surface and the molecule apart, and are negative where they lie lower. A reaction's top is its highest saddle, or what stands in for one, and its products may lie higher still. Its barrier is that top above the whole molecule's bound state, as it's given. No barrier was searched between that state and the gas or a path's start, so the desorption barrier is taken as the binding's size. A reaction's values are those of the site where its path was followed, and its product may lie lower at another. A table of the fastest reaction's rates takes each method's own fastest at each temperature. A star marks what is bound to the surface, and ·H a molecule or ligand that has taken up a hydrogen.", "rates": {"about": "Rates are by transition-state theory, from each named method's energies on r²SCAN+rVV10's structures, with a value for each temperature. The spread is the range of the methods' logarithms. rev-vdW-DF2 and optB88-vdW are close kin, so their agreement shows little. Gases are ideal, with their translation, rigid rotation, symmetry number and spin. Calculated vibrations are r²SCAN+rVV10's harmonic ones, of the whole molecule and of the surface's light atoms that it engages. A small imaginary one counts as real, and any under 50 cm⁻¹ is raised to that. Estimated vibrations come from a rule of ours, which turns a gas's rigid motions into soft vibrations and is fitted to calculated ones, so their prefactors are only typical ones. On 919 calculated states, most of them outside that fit, it misses the free energy's thermal part by 12% on average (about 13-fold in a rate at 280 °C), and by far more with bulky ligands, so it's shifted to match a like calculated state where there is one. Every site is taken to cover 0.2 nm², to match the calculated one, to ignore its neighbours and to trap each molecule that strikes it while it's empty. Desorption follows from that by detailed balance. “At once” marks a constant over kT/h, about 10¹³ s⁻¹, where this theory fails and no spread is given. A reaction's rate is how fast an unreacted site is converted for good, if that were its only reaction. A product can fall back until its by-product leaves, or until a further step uses it up, which is assumed to take a second. Only the time that a site spends unreacted is counted, so a rate can exceed that step's. An H atom that splits off an arriving molecule on a metal is assumed not to return. The rate includes the wait for a molecule, so it can't exceed the collisions, and methods that all reach that limit may still differ on the barrier. Tunnelling, other conformers and a weakly bound molecule's free gliding are left out, so the spread isn't the whole error. These are single steps on an ideal face, and not rates of growth.", "celsius": [150, 250, 350], "pressures_Pa": {"precursor": 10}}, "surfaces": {"NiSi(010)": {"is": "bare NiSi(010), in the setting Pnma, whose b is the shortest axis", "note": "This five-layer slab takes a (1×2) distortion of up to 0.5 Å, which is calculated and not a measured one, and an adsorbate can change it.", "work_function_eV": {"r²SCAN+rVV10": 4.78}}, "SiO₂": {"is": "amorphous SiO₂ with 4.1 OH per nm²", "note": "This is one patch of 1.5 nm² of one glass, whose sites differ from each other and from other patches'. It has strained small rings, and hollows about 5 Å deep.", "slab's_band_edges_from_the_vacuum_eV": {"r²SCAN+rVV10": {"highest_filled": -8.15, "lowest_empty": -1.93}, "HSE06-D3(BJ)": {"highest_filled": -9.09, "lowest_empty": -1.75}}}}, "precursor_on_the_clean_surfaces": {"NiSi(010)": {"cell": "1.13 nm², 80 atoms before the gas, 3×3 k-points and 510 eV", "whole_molecule": {"held_by": "1 bond between its N and the face's Si and 1 bond between its N and the face's Ni", "shortest_distances_Å": {"its N to the face's Si": 1.93, "its N to the face's Ni": 2.08}, "its_most_stretched_bond": "Hf–N, by 10%", "bader_charge_of_the_bound_molecule_e": -0.16, "binding_energy_eV": {"r²SCAN+rVV10": -2.32, "rev-vdW-DF2": -1.83, "optB88-vdW": -1.87, "spread": "0.49 eV (21%)"}, "vibrations": "calculated", "desorption": {"log10_prefactor_per_second_at_250_C": 22.1, "log10_rate_constant_per_second": {"r²SCAN+rVV10": [-4.2, 0.8, 4.2], "rev-vdW-DF2": [1.6, 5.5, 8.1], "optB88-vdW": [1.2, 5.2, 7.9], "spread": [5.8, 4.7, 3.9]}}}, "fastest_reaction_by_r²SCAN+rVV10_at_250_C": {"equation": "HfCp(NMe₂)₃ → C₁₁H₂₂HfN₃* + H*, by C–H scission", "doubts": ["Some of these results are doubtful; see the notes after them."], "sort": "scission of one of its C–H bonds", "lengths_at_its_top_Å": {"C–H, parting": 1.68}, "bader_charge_of_the_gas's_atoms_at_its_end_e": -1.44, "barrier_eV": {"r²SCAN+rVV10": 1.16, "rev-vdW-DF2": 1.21, "optB88-vdW": 1.35, "spread": "0.19 eV (16%)"}, "vibrations": "calculated", "log10_prefactor_per_second_at_250_C": 11.0, "notes_on_the_results": {"doubts": ["By r²SCAN+rVV10 at 250 °C its H could return within a second, so its rate holds only if that H is carried off.", "On its path the molecule comes near its periodic image, so the values include that contact.", "Its reaction energy is that of a lower form of the product, to which no way was calculated."]}}, "log10_rate_of_the_fastest_reaction_per_site_per_second": {"r²SCAN+rVV10": [-1.8, 0.6, 1.9], "rev-vdW-DF2": [-2.4, -1.2, -2.2], "optB88-vdW": [-2.5, -2.3, -3.0], "spread": [0.7, 2.9, 4.9]}, "other_reactions": [{"equation": "HfCp(NMe₂)₃ → Hf(C₅H₅)(NMe₂)₂* + NMe₂*, with further changes of bonds", "doubts": ["Some of these results are doubtful; see the notes after them."], "notes_on_the_results": {"doubts": ["At 250 °C its product mostly falls back.", "Bonds other than its own changed too, and the energies include that.", "On its path the molecule comes near its periodic image, so the values include that contact."]}}, {"equation": "HfCp(NMe₂)₃ → Hf(NMe₂)₃* + C₅H₅*, with further changes of bonds", "doubts": ["Some of these results are doubtful; see the notes after them."], "notes_on_the_results": {"doubts": ["Another proposed path, which might be lower, came to nothing in DFT.", "Bonds other than its own changed too, and the energies include that.", "On its path the molecule comes near its periodic image, so the values include that contact."]}}]}, "SiO₂": {"cell": "1.45 nm², 101 atoms before the gas, 1×1 k-points and 540 eV", "doubts": ["Some of these results are doubtful; see the notes after them."], "whole_molecule": {"held_by": "1 hydrogen bond between its N and the face's H", "shortest_distances_Å": {"its N to the face's H": 1.6}, "its_most_stretched_bond": "Hf–N, by 5%", "bader_charge_of_the_bound_molecule_e": 0.15, "binding_energy_eV": {"r²SCAN+rVV10": -1.3, "rev-vdW-DF2": -1.15, "optB88-vdW": -1.51, "HSE06-D3(BJ)": -1.37, "ωB97M-V": -1.32, "spread": "0.36 eV (28%)"}, "vibrations": "calculated", "desorption": {"log10_prefactor_per_second_at_250_C": 20.6, "log10_rate_constant_per_second": {"r²SCAN+rVV10": [6.2, 9.0, 10.9], "rev-vdW-DF2": [8.0, 10.4, 12.0], "optB88-vdW": [3.7, 6.9, 9.1], "HSE06-D3(BJ)": [5.4, 8.3, 10.3], "ωB97M-V": [6.0, 8.8, 10.7], "spread": [4.3, 3.5, 2.9]}}}, "fastest_reaction_by_r²SCAN+rVV10_at_250_C": {"equation": "O–H* + HfCp(NMe₂)₃ → O–Hf(C₅H₅)(NMe₂)₂* + HNMe₂", "sort": "exchange of its NMe₂ with the face's O–H", "lengths_at_its_top_Å": {"O–H, parting": 1.85, "H–N, forming": 1.02, "Hf–O, forming": 2.92}, "barrier_eV": "Its top lies below the bound state that is given.", "reaction_energy_with_the_by_product_in_the_gas_eV": {"r²SCAN+rVV10": -1.74, "rev-vdW-DF2": -1.66, "optB88-vdW": -1.95, "HSE06-D3(BJ)": -1.9, "ωB97M-V": -1.85, "spread": "0.29 eV (17%)"}, "desorption_barrier_of_the_by_product_eV": {"r²SCAN+rVV10": 0.58, "rev-vdW-DF2": 0.46, "optB88-vdW": 0.57, "HSE06-D3(BJ)": 0.44, "ωB97M-V": 0.62, "spread": "0.18 eV (31%)"}, "vibrations": "calculated"}, "log10_rate_of_the_fastest_reaction_per_site_per_second": {"r²SCAN+rVV10": [4.1, 4.1, 4.0], "rev-vdW-DF2": [4.1, 4.1, 4.0], "optB88-vdW": [4.1, 4.1, 4.0], "HSE06-D3(BJ)": [4.1, 4.1, 4.0], "ωB97M-V": [4.1, 4.1, 4.0], "spread": [0.0, 0.0, 0.0]}, "other_reactions": [{"equation": "O–H* + HfCp(NMe₂)₃ → O–Hf(NMe₂)₃* + CpH", "doubts": ["Some of these results are doubtful; see the notes after them."], "r²SCAN+rVV10": {"reaction_energy_with_the_by_product_in_the_gas_eV": -0.67}, "notes_on_the_results": {"doubts": ["Another proposed path, which might be lower, came to nothing in DFT."]}}], "notes_on_the_results": {"doubts": ["One of its paths starts from a minimum at about -1.8 eV in r²SCAN+rVV10, which lies below the bound molecule but wasn't counted as whole. A molecule that settles there is held more firmly, and may face higher barriers, than is given."]}}}, "comparison": {"about": "These are calculated steps on ideal slabs, and no forecast of whether or where a film grows, even where the methods agree. A rule that we built on such steps called 22 of 50 published cases of selective deposition rightly (44%), where always saying “no selectivity” gets 25. What follows comes from the same states as the rates above. The precursor's uptake is how often an empty site gains it for at least a second. Where the bound molecule stays that long, every collision is assumed to count, less any that a calculated saddle before that state turns back. Otherwise it's the collisions times the chance of its likeliest reaction that leaves its central atom there. It has a range where a product can fall back or carry that atom off, or where the whole molecule, if it ignored its neighbours, would fill most sites but leaves within a second, as the further step that uses that state up takes a second or no time. Where r²SCAN+rVV10 has a by-product leave within that second, its calculated exit is the further step, and gives no range.", "log10_of_the_precursor's_uptake_on_NiSi(010)_over_that_on_SiO₂": {"r²SCAN+rVV10": [0.0, -0.4, "-1.9 to 0.0"], "rev-vdW-DF2": ["-3.9 to 0.0", "-5.3 to 0.0", "-6.2 to 0.0"], "optB88-vdW": ["-3.7 to 0.0", "-6.3 to 0.0", "-7.1 to 0.0"], "spread": [3.9, 5.9, 5.2]}, "at_250_C": "By r²SCAN+rVV10, on NiSi(010) the precursor is taken up by reacting (HfCp(NMe₂)₃ → C₁₁H₂₂HfN₃* + H*, by C–H scission), at about 10^4 s⁻¹. On NiSi(010) that uptake is an empty site's, but most sites hold the whole molecule, and so react at about 10^1 s⁻¹. On NiSi(010) that holds only if the H that it loses doesn't return. On SiO₂ the precursor is taken up by reacting (O–H* + HfCp(NMe₂)₃ → O–Hf(C₅H₅)(NMe₂)₂* + HNMe₂), at about 10^4 s⁻¹. Its calculated uptake is within tenfold on the two by r²SCAN+rVV10, but left undecided between the two by rev-vdW-DF2 and optB88-vdW. It's over 1 s⁻¹ on both by r²SCAN+rVV10."}}